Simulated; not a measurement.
{"formula": "LaYAgAl", "space_group": "F-43m", "property": "optical response and colour of a metal", "method": {"name": "r²SCAN", "program": "dft", "known_error": "In our tests on 21 metals, its reflectance near 633 nm missed the measured one by 4 percentage points in the median, but by 19 to 28 in copper, TiN and AuAl₂, and in an earlier test by 38 in VN."}, "notes": ["The spectrum is that of independent particles, without local fields or spin–orbit coupling. The free electrons' damping isn't calculated, but taken as 0.1 eV. The transitions between bands are smeared by 0.1 eV, and their lifetimes, which would smooth peaks and dips, are left out.", "A reflectance is a flat surface's at normal incidence, and the colour is that of its mirror reflection in daylight. They and ε are means over polarisations. The film is free-standing and has that mean ε, and the sunlight is AM1.5G. The sphere is far smaller than the wavelength, and a value for a range is a mean over photon energy. The dip is the lowest clear local minimum from 390 to 750 nm, and its place is only rough.", "r²SCAN puts the filled d bands of Ag too high, so any transitions from them begin too low, in a true metal by some tenths of an eV. r²SCAN misplaces the f levels of La, so the transitions from or to them are unreliable.", "The lowest plasmon is taken as the first energy at which ε₁ rises through zero with an ε₂ under 2, or under 5 if that zero is sharp. The strongest peak of energy loss can lie far higher."], "structure": {"cell": {"a": 7.494}, "sites": [["La", "4a", 0, 0, 0], ["Y", "4b", 0.5, 0.5, 0.5], ["Ag", "4c", 0.25, 0.25, 0.25], ["Al", "4d", 0.75, 0.75, 0.75]], "relaxed_in": "r²SCAN", "starting_structure": "a calculated one from the Alexandria database"}, "values": {"unscreened_plasma_energy_of_free_electrons_eV": 2.21, "lowest_plasmon_eV": 4.71, "interband_onset_eV": null, "width_of_clear_window_above_plasmon_eV": 0.0, "reflectance_percent": {"450 nm": 54, "550 nm": 51, "633 nm": 50, "650 nm": 50}, "permittivity_at_633_nm": {"ε1": 0.75, "ε2": 17}, "dip_in_reflectance": {"wavelength_nm": 500, "reflectance_percent": 47}, "interband_ε2": {"0.5 eV": 34, "0.75 eV": 63, "1 eV": 33, "1.25 eV": 24, "1.5 eV": 23, "2 eV": 17, "3 eV": 12, "5 eV": 7.8}, "colour_CIELAB": {"L*": 76, "a*": 2, "b*": -2, "C*": 3}, "sunlight_absorbed_by_an_opaque_piece_percent": 45, "daylight_through_a_10_nm_film_percent": 28, "absorption_of_a_small_sphere_in_water_um2_per_um3": {"400 to 700 nm": 17, "700 to 1350 nm": 6.0}, "mean_interband_ε2_from_800_to_2500_nm": 38}, "ground_state": {"method": "r²SCAN", "program": "dft", "energy_above_hull_meV_per_atom": 64, "magnetic_order": "none"}, "notes_on_the_results": {"notes": ["The mean ε₁ first rises through zero at 0.34 eV, but with an ε₂ of 46 that is too damped to count as a plasmon. The lowest zero that is sharp, or has little loss, is the plasmon at 4.71 eV.", "Up to 8 eV, the mean ε₂ of the transitions between bands has local peaks of 75 at 0.7 eV, 8.1 at 5.0 eV and 7.7 at 6.0 eV. It is already over 1 at 0.3 eV, the lowest energy that is looked at, so no onset is given. It is over 1 at the plasmon, so no clear window, in which it would stay under 1, opens there.", "Between 0.5 and 5 eV, a small sphere of it in water absorbs with its most prominent peak at 4.64 eV, where its cross-section for each volume is 74 μm² per μm³ and ε is −0.66 + 5.2i. The sphere's plasmon needs ε₁ near −3.5 and a small ε₂."]}, "run_times": {"this_property": ["r²SCAN single point with independent-particle optics (4 atoms, 8×8×8 k-mesh, 70 bands, k·p interpolation between the k-points): 28 s on 4 vCPUs (Intel Xeon)."]}}